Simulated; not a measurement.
{"formula": "CaMgB6O8(OH)6·3H2O", "space_group": "P2/c", "property": "elastic stiffness", "method": {"name": "r²SCAN, from the stresses under strains of about 1% with the atoms relaxed, at 0 K", "program": "dft", "known_error": "In our tests of r²SCAN on semiconductors and insulators without moments, the bulk modulus was typically 6% from the measured one (167 crystals), and the shear modulus 4%, mostly too high (57)."}, "notes": ["The constants are the independent ones, in Voigt's notation, with x along a and y in the plane of a and b.", "The first three moduli are a polycrystal's, as Hill's means of Reuss's and Voigt's bounds, and they give the sound speeds and the Debye temperature. The hydrostatic bulk modulus is a single crystal's, in the limit of zero pressure. The minimum conductivity is Cahill's estimate of what vibrations alone would carry in the same solid fully disordered, at high temperature, and isn't the crystal's.", "An elastically stable crystal can still have unstable vibrations.", "The remaining notes are on the crystal's structure and ground state.", "The gap in r²SCAN is typically 20 to 30% too narrow, by our tests."], "structure": {"cell": {"a": 11.73, "b": 6.665, "c": 8.218, "beta": 102.67}, "sites": [["Ca", "2e", 0, 0.0243, 0.25], ["Mg", "2b", 0.5, 0.5, 0], ["H", "4g", 0.0593, 0.334, 0.0107], ["H", "4g", 0.1551, 0.5074, 0.2217], ["H", "4g", 0.2818, 0.4734, 0.5278], ["H", "4g", 0.4003, 0.1277, 0.9499], ["H", "4g", 0.4307, 0.287, 0.2399], ["H", "4g", 0.4775, 0.1465, 0.5985], ["B", "4g", 0.1157, 0.2615, 0.5505], ["B", "4g", 0.2684, 0.0043, 0.656], ["B", "4g", 0.2758, 0.2135, 0.4074], ["O", "2f", 0.5, 0.3767, 0.25], ["O", "4g", 0.0097, 0.2166, 0.973], ["O", "4g", 0.1458, 0.4684, 0.6037], ["O", "4g", 0.1514, 0.2292, 0.3931], ["O", "4g", 0.1741, 0.1126, 0.6784], ["O", "4g", 0.3095, 0.1592, 0.2524], ["O", "4g", 0.3253, 0.0528, 0.5321], ["O", "4g", 0.3321, 0.4085, 0.4631], ["O", "4g", 0.451, 0.2201, 0.9043]], "relaxed_in": "r²SCAN", "starting_structure": "a calculated one from the Materials Project"}, "values": {"bulk_modulus_GPa": 48.7, "shear_modulus_GPa": 29.1, "young_modulus_GPa": 72.8, "poisson_ratio": 0.25, "elastically_stable": true, "elastic_constants_GPa": {"C11": 125, "C12": 46.3, "C13": 24.2, "C22": 77.3, "C23": 22.8, "C33": 70.9, "C44": 27.2, "C55": 31.3, "C66": 39.0, "C15": -10.2, "C25": 8.1, "C35": -7.0, "C46": 11.4}, "density_g_per_cm3": 2.19, "hydrostatic_bulk_modulus_GPa": 46.4, "bulk_modulus_bounds_GPa": [46.4, 51.1], "shear_modulus_bounds_GPa": [26.7, 31.5], "universal_anisotropy_index": 1.0, "bulk_over_shear_modulus": 1.67, "young_moduli_along_x_y_z_GPa": [89.5, 51.7, 60.9], "linear_compressibilities_along_x_y_z_per_TPa": [3.18, 7.74, 10.7], "longitudinal_sound_speed_km_per_s": 6.32, "transverse_sound_speed_km_per_s": 3.65, "mean_sound_speed_km_per_s": 4.05, "debye_temperature_K": 591, "minimum_lattice_thermal_conductivity_W_per_m_K": 1.8}, "measured": ["Measured: density 2.167 g/cm³ (hydroboracite, 293 K).", "Measured: density 2.17 g/cm³ (hydroboracite, calculated from X-ray cell)."], "ground_state": {"method": "r²SCAN", "program": "dft", "energy_above_hull_meV_per_atom": 0, "magnetic_order": "none"}, "run_times": {"this_property": ["r²SCAN relaxation in a fixed cell for the elastic constants, 9 runs (74 atoms, 36 k-points): from 27 s (7 steps) to 91 s (6 steps) on 16 vCPUs, summing to 7.7 min."]}}